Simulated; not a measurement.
{"material": "amorphous Ge₁₃Te₆₉Se₁₈", "family": "selector and phase-change alloys", "design": {"base": "Te", "second": "Ge", "second_percent": 13, "third": "Se", "third_percent": 18, "fourth": null, "fourth_percent": 0}, "nominal_atomic_percent": {"Ge": 13.0, "Se": 18.0, "Te": 69.0}, "method": "One cell of this glass, which learned potentials quenched from the melt and DFT then relaxed. One cell's values scatter about the glass's. The melts were cooled under a load, which was chosen to bring six trial glasses near their measured densities. So fast a quench leaves more disorder than a real glass has, and the composition may really crystallise or unmix. VASP then calculated the cells in r²SCAN+rVV10 at one k-point, without spin. A cell counts as relaxed if no force is over 0.15 eV/Å. A learned potential proposes how the ions follow a strain or a field, and directions in which it slides are pinned. That can leave one cell's modulus a fifth too high. The moduli are Voigt's averages, an upper bound. Neighbours are counted within 0.4 Å of the sum of their covalent radii but not across four-membered rings, and their means are over the atoms. The mean bond length averages each kind of bond's median. The formation energy is from the elements' crystals and molecules, whose runs had their own cutoff and k-meshes, with no correction. The electrons' responses are plain r²SCAN's. The spectrum is of independent electrons on a finer mesh, with the empty bands raised by HSE06's shift. Tauc's line is fitted where α is 100,000 to 400,000 per cm. The index is at 1550 nm, from that spectrum alone. The index leaves out the defects' absorption, below the Tauc gap or under 0.25 eV in r²SCAN. A nearly gapless cell's index can be a fifth from the others'.", "check_against_measurements": {"summary": "Against measurements on chalcogenide films and glasses, this method's mean error, and its root-mean-square error in a change, were: density 3% low and 4% (32 cases, and 1 with no value); Young's modulus 14% low and 20% (32 cases); index 7% high and 11% (18 cases); dielectric constant κ 4% high and 24% (8 cases, and 2 with no value); Tauc gap 22% low and 29% (27 cases). Over amorphous materials of all sorts, they were 1% high and 2% for 50 bond lengths, and 1% high and 13% for 53 coordination numbers. Between like materials the Tauc gap did no better than predicting no change. There were too few cases to judge dielectric constant κ. No formation energy or thermal conductivity was compared.", "properties": {"density": {"bar": "met", "least_change_taken_as_resolved": "10%"}, "Young's modulus": {"bar": "missed, with an error in a change of 20%, against a bar of 13% and 44% for predicting no change", "least_change_taken_as_resolved": "22%"}, "refractive index": {"bar": "missed, with an error in a change of 11%, against a bar of 3.5% and 22% for predicting no change", "least_change_taken_as_resolved": "13%"}, "mean bond length": {"bar": "missed, with an error in a change of 2.7% among films, against a bar of 2% and 22% for predicting no change", "least_change_taken_as_resolved": "4%"}, "mean coordination number": {"bar": "missed, with an error in a change of 13% (15% among films), against a bar of 10% and 69% for predicting no change", "least_change_taken_as_resolved": "17%"}}, "failed": {"Tauc gap, between like materials": "an error in a change of 29%, against a bar of 9% and 24% for predicting no change"}}, "atoms_in_the_cell": {"Ge": 13, "Se": 18, "Te": 69}, "density_g_per_cm3": 5.288, "youngs_modulus_gpa": 16.242, "mean_coordination": 2.42, "mean_bond_length_angstrom": 2.679, "formation_energy_ev_per_atom": 0.048, "bulk_modulus_gpa": 14.606, "shear_modulus_gpa": 6.177, "failures": [], "structure_from_the_learned_potential": {"cubic_cell_side_angstrom": 15.039, "positions_angstrom": {"Ge": [[4.453, 9.648, 7.327], [7.978, 9.921, 6.272], [8.118, 1.813, 12.687], [3.177, 6.261, 6.438], [1.376, 14.517, 4.714], [3.709, 12.576, 14.83], [10.179, 11.326, 9.048], [4.936, 0.041, 2.404], [9.782, 10.301, 1.294], [10.489, 2.703, 7.345], [5.774, 7.655, 4.673], [9.266, 12.323, 3.53], [6.846, 14.023, 11.116]], "Se": [[9.009, 1.662, 5.794], [2.163, 4.376, 7.254], [8.041, 8.261, 4.491], [10.663, 10.367, 3.515], [2.771, 8.097, 7.987], [4.722, 6.695, 2.822], [5.575, 6.174, 6.51], [8.385, 12.217, 1.306], [3.776, 11.811, 8.003], [4.903, 0.334, 11.637], [8.349, 14.479, 12.911], [13.711, 7.493, 9.094], [10.164, 9.751, 7.117], [3.895, 2.147, 2.304], [7.175, 0.098, 3.192], [6.651, 9.403, 8.191], [5.043, 14.506, 0.098], [4.622, 9.714, 4.984]], "Te": [[13.66, 7.164, 13.008], [9.71, 6.625, 8.364], [3.081, 2.959, 4.781], [7.344, 4.248, 3.104], [0.915, 4.149, 3.384], [7.76, 0.014, 8.866], [12.885, 12.951, 6.418], [1.706, 1.997, 14.689], [12.447, 14.403, 15.024], [2.416, 8.573, 11.21], [8.874, 4.053, 8.937], [8.638, 8.119, 11.407], [14.614, 12.156, 11.991], [12.922, 13.468, 2.534], [14.887, 8.235, 1.635], [1.349, 12.758, 0.916], [11.565, 2.144, 0.188], [10.324, 4.948, 14.303], [1.519, 0.595, 7.26], [8.361, 8.183, 0.692], [12.199, 8.912, 10.661], [0.976, 14.338, 13.267], [4.21, 0.478, 8.201], [3.438, 12.739, 12.198], [0.443, 11.951, 4.953], [10.709, 14.499, 3.803], [0.818, 13.868, 9.427], [9.887, 5.187, 2.627], [7.427, 3.719, 5.83], [7.413, 12.27, 5.336], [11.351, 7.571, 14.511], [12.213, 13.5, 11.69], [1.264, 6.071, 11.006], [12.286, 4.213, 6.187], [11.758, 4.513, 11.91], [5.191, 10.633, 0.745], [13.018, 7.467, 3.46], [14.614, 3.163, 13.386], [5.356, 0.796, 5.747], [14.671, 6.629, 5.549], [7.353, 2.721, 15.003], [13.762, 9.006, 7.01], [11.9, 10.713, 14.78], [11.963, 0.9, 8.525], [3.365, 4.244, 11.297], [9.01, 0.956, 1.366], [2.343, 11.156, 3.038], [14.557, 1.435, 11.137], [2.304, 7.02, 4.027], [6.396, 5.627, 13.721], [10.354, 6.15, 5.634], [1.271, 11.339, 8.416], [6.007, 11.577, 11.278], [10.611, 1.929, 11.898], [12.874, 11.336, 8.778], [13.614, 0.836, 5.652], [3.432, 8.513, 0.294], [10.005, 13.736, 7.645], [12.104, 3.073, 2.83], [14.647, 1.644, 3.042], [1.558, 9.586, 13.624], [6.428, 6.469, 11.112], [6.297, 2.44, 10.914], [0.18, 5.965, 0.038], [7.46, 9.653, 13.449], [3.819, 3.969, 13.976], [4.025, 13.578, 4.442], [10.526, 11.351, 12.42], [13.627, 3.299, 9.264]]}}, "structure_relaxed_by_dft": {"cubic_cell_side_angstrom": 15.194, "positions_angstrom": {"Ge": [[4.495, 9.602, 7.367], [8.011, 9.973, 6.237], [8.197, 1.863, 12.879], [3.268, 6.208, 6.461], [1.521, 14.984, 4.679], [3.868, 12.642, 14.908], [9.998, 11.413, 9.121], [5.084, 15.18, 2.409], [10.004, 10.46, 1.328], [10.323, 2.772, 7.445], [5.826, 7.711, 4.642], [9.286, 12.472, 3.533], [6.884, 14.278, 11.288]], "Se": [[8.972, 1.771, 5.763], [2.43, 4.179, 7.208], [8.108, 8.294, 4.489], [10.744, 10.559, 3.6], [2.856, 8.004, 8.04], [4.75, 6.65, 2.838], [5.671, 6.235, 6.505], [8.555, 12.332, 1.255], [3.825, 11.685, 8.225], [4.89, 0.315, 11.864], [8.414, 14.67, 13.077], [13.353, 7.635, 9.122], [10.199, 9.994, 7.094], [3.967, 2.011, 2.2], [7.246, 0.102, 3.333], [6.734, 9.419, 8.182], [5.511, 14.28, 0.243], [4.61, 9.729, 5.012]], "Te": [[13.799, 7.119, 13.138], [10.512, 6.388, 8.859], [3.254, 2.985, 4.787], [7.684, 4.751, 2.966], [0.956, 3.954, 3.515], [7.682, 0.37, 9.113], [12.462, 12.83, 6.242], [1.724, 2.097, 14.838], [12.782, 14.92, 0.155], [2.359, 8.649, 11.165], [8.731, 4.227, 8.959], [8.779, 8.339, 11.465], [14.95, 12.419, 11.999], [12.983, 13.79, 2.692], [0.088, 8.073, 1.632], [1.509, 13.112, 0.729], [11.731, 2.322, 0.516], [10.084, 5.22, 14.063], [1.5, 0.587, 7.316], [8.585, 8.336, 0.639], [12.353, 9.413, 10.966], [1.229, 14.541, 13.315], [4.113, 0.298, 8.277], [3.699, 12.774, 12.242], [0.403, 12.53, 4.497], [10.601, 14.735, 3.793], [0.76, 13.798, 9.37], [10.415, 5.292, 2.876], [7.375, 3.863, 5.592], [7.351, 12.32, 5.275], [11.48, 7.653, 14.595], [12.607, 13.902, 12.024], [1.226, 6.129, 10.982], [12.392, 4.099, 6.391], [11.908, 4.61, 12.047], [5.078, 10.582, 0.794], [13.306, 7.486, 3.469], [14.677, 2.984, 13.483], [5.435, 0.71, 5.893], [14.847, 6.823, 5.703], [7.443, 2.877, 15.17], [13.818, 9.172, 7.113], [12.235, 10.818, 15.106], [11.558, 0.783, 8.816], [3.276, 4.308, 11.356], [9.144, 1.214, 1.502], [2.481, 11.47, 2.956], [14.789, 1.315, 11.187], [2.345, 6.975, 4.075], [6.53, 5.795, 13.825], [10.643, 6.226, 5.999], [1.228, 11.371, 8.17], [6.243, 11.77, 11.291], [10.664, 2.021, 12.013], [12.723, 11.525, 8.908], [13.22, 0.255, 6.559], [3.384, 8.449, 0.103], [9.627, 13.868, 7.738], [12.331, 3.023, 3.249], [14.955, 1.446, 3.144], [1.531, 9.563, 13.62], [6.529, 6.691, 11.267], [6.309, 2.452, 11.114], [0.141, 5.853, 15.156], [7.719, 9.823, 13.581], [3.769, 3.962, 14.025], [4.016, 13.782, 4.5], [11.024, 11.606, 12.747], [13.633, 3.111, 9.382]]}}, "run_times": ["melt and quench on a learned NEP in LAMMPS, and an anneal on PET-MAD-S 1.6, 6 runs (100 atoms): 685 to 1,204 s each on 4 vCPUs (AMD EPYC, Intel Xeon).", "r²SCAN+rVV10 relaxation in VASP, 6 runs (100 atoms): 1,206 to 2,623 s each on 16 vCPUs (AMD EPYC, Intel Xeon).", "r²SCAN response to a field in VASP, with no result, 2 runs: 129 to 11,090 s each on 16 vCPUs (AMD EPYC).", "r²SCAN+rVV10 elastic constants in VASP, 6 runs (100 atoms): 968 to 2,622 s each on 16 vCPUs (AMD EPYC).", "HSE06 levels in VASP, 4 runs (100 atoms): 187 to 294 s each on 16 vCPUs (AMD EPYC).", "r²SCAN optical spectrum in VASP, 4 runs (100 atoms): 517 to 1,164 s each on 16 vCPUs (AMD EPYC, Intel Xeon).", "r²SCAN response to a field in VASP, 2 runs (100 atoms): 2,505 to 5,045 s each on 16 vCPUs (AMD EPYC, Intel Xeon).", "r²SCAN+rVV10 force constants in VASP, 2 runs (100 atoms): 852 to 1,207 s each on 16 vCPUs (AMD EPYC)."]}